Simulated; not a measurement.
{"material": "amorphous SiO₂/largely crystalline HfO₂ with an oxide layer of 75% In and 25% Ho", "family": "dipole layers between amorphous silica and largely crystalline hafnia", "design": {"dopant": "Ho", "codopant": "In", "share": 75}, "added_cations_1e14_per_cm2": {"Ho": 1.81, "In": 5.44}, "method": "Learned potentials made this structure. NEP89 quenched the two films, and PET-MAD relaxed them, and then, with every mass set to 25 u, melted the middle of the stack at 5000 K, held it at 3200 K for 4.5 ps, cooled it to 1400 K in 9 ps and then to 100 K, and relaxed it. r²SCAN in our DFT code at 500 eV (PAW, Γ point, dipole correction) then relaxed it for up to 12 steps, towards 0.12 eV/Å. Atoms tagged 0 stayed where the potentials put them, and those tagged 2 moved as one body. The undoped stacks' and crystalline oxides' values were calculated beforehand in our DFT code, with the same PAW files. A threshold shift is the vacuum step of a blank, which is the same stack with a layer of HfO₂, less this stack's. The learned potential is poor for open 4f shells, so it melted Y in place of Ho, and only the DFT relaxation tells the two apart. There Ho is trivalent, with its 4f electrons held in the core, so their levels are left out of the gap.", "check_against_measurements": "This method missed its check: for six elements, differences between mean shifts were 0.32 V off, where 0.25 was allowed and predicting no change gives 0.44. That supports a large change's direction, and not its size. The other quantities are unchecked. No measured shift was compared for Ho. No measured shift was compared for In.", "limits": "There is no silicon channel, gate metal or fixed charge, and the layer was put at the interface by hand. The potentials have no explicit long-range electrostatics. PET-MAD's energies favour large dipoles more than r²SCAN's do, so it probably exaggerates differences between layers. The slab's free faces can set its gap. The melt's height is fixed by an assumed volume for each oxide, which the added thickness mostly repeats.", "note": "This is one small glass. Its step scatters from glass to glass by 0.6 to 1.2 V, depending on the layer, so only the mean of many is a prediction. A state's shares are as our DFT code divides it among the atoms, and another division would give other shares.", "caution": "Some of these results are doubtful; see the notes after them.", "zero_of_the_shifts": "The blank only adds HfO₂ to HfO₂, which should shift nothing, yet its vacuum step lies 0.26 ± 0.05 V from that of the stack with no layer, for an unknown cause. So the zero of these shifts is unsure by about that much, and those from the blank were mostly more negative than the measured ones. This layer's mean shift is negative from the blank and positive from the stack with no layer, so the calculation doesn't show which way it moves a threshold.", "threshold_shift_of_all_cells_V": {"mean": -0.193, "standard_error": 0.067, "cells": 126, "mean_from_the_stack_with_no_layer": 0.059}, "r2SCAN": {"vacuum_step_hafnia_less_silica_eV": -0.13, "slab_gap_eV": 3.126, "highest_filled_state_shares": {"O": 0.95, "Si": 0.0, "Hf": 0.04, "In": 0.0, "Ho": 0.0}, "lowest_empty_state_shares": {"O": 0.58, "Si": 0.03, "Hf": 0.06, "In": 0.31, "Ho": 0.02}, "threshold_shift_V": -1.458, "largest_force_left_eV_per_angstrom": 0.037, "dopants": {"Ho": {"effective_coordination_number": 4.55, "oxygen_bond_angstrom": 2.198, "share_of_its_oxygens_on_Si": 0.3, "share_of_its_oxygens_on_Hf": 0.8}, "In": {"effective_coordination_number": 4.8, "oxygen_bond_angstrom": 2.12, "share_of_its_oxygens_on_Si": 0.26, "share_of_its_oxygens_on_Hf": 0.7}}, "Si_O_Si_bridges": 43, "oxygens_on_one_Si": 11, "O_O_bonds": 0}, "structure_from_the_learned_potentials": {"cell_angstrom": [10.5, 10.5, 29.0], "elements": "O Si O O Si O O O O O O O Si Si O O Si Si O O Si O O O O O O Si Si O Si Si O Si Si Si O Si O O O Si Si O O O O O Si Si O O Si Si O O O O O O Si O O O O Si O O O O Si O O O O Hf O O Hf O O O O O O O Hf O O O O O O Hf O O O O Hf O O O Hf Hf O O Hf Hf O O O O O O O O Hf O Hf O Hf Hf O Hf O Hf O Hf O Hf Hf O Hf O O Hf O Hf Hf O O Hf O Hf O O In O O In O O O O Ho Ho In O O O In In O In", "tags": "11101010001001110000010010011111101100010101111100010010000101001011001012222211221111222121212211221211112221111112122212222121211121212221121111111111111111111111", "positions_angstrom": [[1.785, 5.358, 9.45], [1.525, 6.377, 10.653], [10.374, 1.213, 10.494], [10.174, 3.996, 5.147], [6.675, 1.026, 11.748], [6.128, 1.006, 5.625], [5.98, 1.434, 10.298], [4.032, 7.667, 8.248], [0.287, 7.834, 7.463], [8.171, 8.088, 7.812], [5.723, 10.353, 12.377], [9.475, 1.37, 5.538], [5.433, 10.312, 6.519], [2.654, 4.024, 9.17], [9.526, 9.202, 9.796], [8.178, 0.336, 11.533], [9.619, 8.668, 8.213], [2.504, 10.096, 6.781], [2.319, 4.42, 5.525], [2.261, 8.677, 5.979], [0.765, 8.012, 5.918], [6.863, 6.875, 9.867], [1.303, 0.606, 6.408], [10.314, 9.224, 5.308], [2.207, 4.926, 16.249], [5.412, 8.695, 6.202], [7.575, 3.194, 5.449], [9.546, 6.204, 17.026], [4.748, 9.143, 11.865], [3.527, 3.82, 10.522], [6.769, 6.782, 11.495], [9.066, 0.249, 10.159], [10.022, 3.86, 9.736], [4.936, 7.294, 6.944], [2.628, 3.951, 11.891], [0.534, 2.657, 10.135], [6.409, 2.52, 7.751], [6.594, 1.3, 8.812], [6.242, 6.45, 7.391], [1.698, 2.701, 9.006], [8.523, 5.543, 8.371], [9.73, 7.22, 12.249], [10.264, 0.127, 6.192], [8.176, 1.064, 9.089], [1.289, 2.987, 11.566], [3.607, 9.171, 13.024], [5.167, 3.845, 15.222], [5.535, 7.75, 11.927], [9.132, 2.937, 5.855], [0.816, 5.0, 5.779], [6.099, 10.469, 8.002], [2.284, 7.763, 10.26], [6.217, 2.586, 6.126], [9.75, 4.507, 8.245], [10.461, 6.682, 10.854], [9.269, 3.171, 7.46], [0.504, 5.069, 7.377], [4.152, 6.164, 6.068], [0.719, 6.55, 5.215], [4.21, 9.412, 10.359], [3.755, 4.588, 6.298], [8.152, 7.44, 12.023], [2.544, 9.824, 8.373], [3.454, 4.271, 7.862], [10.47, 8.58, 12.693], [7.463, 6.754, 8.384], [3.624, 3.562, 13.08], [9.019, 1.571, 14.813], [3.888, 0.28, 6.378], [4.923, 3.544, 5.8], [3.257, 8.654, 9.288], [9.679, 10.195, 7.655], [10.365, 7.58, 16.856], [2.752, 2.474, 21.833], [0.026, 2.466, 22.028], [4.156, 7.716, 22.323], [2.784, 0.717, 23.784], [8.036, 0.718, 23.784], [0.534, 3.686, 17.584], [5.963, 10.074, 16.322], [0.02, 5.962, 22.032], [8.03, 4.217, 23.799], [4.028, 7.737, 20.351], [5.588, 9.391, 18.893], [6.516, 1.096, 19.687], [4.182, 4.316, 20.164], [9.403, 4.213, 22.323], [2.78, 4.214, 23.794], [0.345, 0.711, 23.843], [2.14, 6.764, 14.443], [2.743, 5.96, 21.836], [6.4, 6.848, 19.375], [7.993, 5.96, 21.838], [8.194, 5.836, 19.584], [8.003, 2.476, 21.838], [0.027, 9.461, 22.024], [9.464, 2.548, 17.993], [3.82, 0.717, 20.171], [1.494, 2.465, 23.415], [8.033, 7.714, 23.789], [8.142, 9.58, 17.979], [5.591, 7.72, 23.853], [3.332, 6.833, 16.212], [1.902, 0.298, 16.292], [8.996, 0.622, 20.122], [9.084, 4.135, 20.302], [4.156, 4.217, 22.323], [6.745, 2.468, 23.42], [5.272, 9.465, 22.031], [6.802, 2.271, 12.704], [5.008, 7.632, 15.478], [7.026, 4.215, 18.9], [8.997, 7.846, 19.915], [1.55, 3.341, 19.176], [7.977, 6.474, 17.264], [0.341, 7.714, 23.848], [5.324, 0.702, 17.914], [5.596, 0.717, 23.846], [9.408, 7.712, 22.32], [5.589, 4.217, 23.852], [7.401, 9.802, 19.889], [4.162, 0.719, 22.319], [2.781, 7.714, 23.79], [6.74, 5.966, 23.423], [5.277, 2.469, 22.03], [8.097, 2.5, 19.545], [5.269, 5.968, 22.037], [3.171, 9.32, 19.494], [2.75, 9.464, 21.835], [4.562, 6.146, 19.319], [10.119, 8.878, 18.376], [3.302, 10.492, 17.788], [1.493, 9.461, 23.415], [2.627, 8.892, 15.729], [8.002, 9.464, 21.836], [3.254, 2.624, 19.681], [0.339, 4.212, 23.849], [9.413, 0.713, 22.318], [6.743, 9.466, 23.417], [4.367, 2.565, 17.992], [6.495, 5.322, 12.061], [1.489, 5.961, 23.419], [3.633, 1.079, 15.308], [0.826, 5.277, 14.497], [3.392, 7.551, 18.075], [1.162, 0.191, 14.339], [4.534, 9.705, 14.898], [9.942, 6.041, 13.337], [6.951, 1.949, 17.349], [3.127, 3.114, 15.244], [1.52, 2.293, 16.535], [9.971, 5.019, 15.991], [4.852, 5.683, 17.362], [0.052, 10.411, 17.123], [6.329, 8.001, 17.243], [10.451, 1.634, 13.418], [5.918, 3.84, 17.157], [2.079, 5.516, 11.976], [10.007, 5.494, 18.42], [1.256, 9.108, 19.357], [1.653, 8.716, 13.802], [5.736, 3.896, 13.24], [1.187, 3.415, 14.058], [8.703, 0.959, 16.67]]}, "structure_after_r2SCAN": {"cell_angstrom": [10.5, 10.5, 29.0], "elements": "O Si O O Si O O O O O O O Si Si O O Si Si O O Si O O O O O O Si Si O Si Si O Si Si Si O Si O O O Si Si O O O O O Si Si O O Si Si O O O O O O Si O O O O Si O O O O Si O O O O Hf O O Hf O O O O O O O Hf O O O O O O Hf O O O O Hf O O O Hf Hf O O Hf Hf O O O O O O O O Hf O Hf O Hf Hf O Hf O Hf O Hf O Hf Hf O Hf O O Hf O Hf Hf O O Hf O Hf O O In O O In O O O O Ho Ho In O O O In In O In", "tags": "11101010001001110000010010011111101100010101111100010010000101001011001012222211221111222121212211221211112221111112122212222121211121212221121111111111111111111111", "positions_angstrom": [[1.805, 5.482, 9.445], [1.552, 6.49, 10.662], [10.445, 1.206, 10.314], [10.174, 3.996, 5.147], [6.759, 1.12, 11.729], [6.128, 1.006, 5.625], [6.009, 1.486, 10.298], [4.032, 7.667, 8.248], [0.287, 7.834, 7.463], [8.171, 8.088, 7.812], [5.863, 10.408, 12.362], [9.475, 1.37, 5.538], [5.433, 10.312, 6.519], [2.676, 4.123, 9.229], [9.523, 9.215, 9.785], [8.266, 0.467, 11.506], [9.619, 8.668, 8.213], [2.504, 10.096, 6.781], [2.319, 4.42, 5.525], [2.261, 8.677, 5.979], [0.765, 8.012, 5.918], [6.897, 6.963, 9.865], [1.303, 0.606, 6.408], [10.314, 9.224, 5.308], [2.432, 5.351, 16.042], [5.412, 8.695, 6.202], [7.575, 3.194, 5.449], [9.785, 6.678, 16.88], [4.831, 9.244, 11.826], [3.41, 3.932, 10.651], [6.886, 6.954, 11.497], [9.108, 0.281, 10.114], [10.03, 3.881, 9.731], [4.936, 7.294, 6.944], [2.506, 4.016, 12.115], [0.568, 2.673, 10.067], [6.409, 2.52, 7.751], [6.594, 1.3, 8.812], [6.242, 6.45, 7.391], [1.735, 2.796, 8.967], [8.523, 5.543, 8.371], [9.815, 7.594, 12.182], [10.264, 0.127, 6.192], [8.173, 1.054, 9.052], [1.25, 2.986, 11.516], [3.671, 9.449, 12.93], [5.415, 4.288, 15.138], [5.576, 7.824, 11.938], [9.132, 2.937, 5.855], [0.816, 5.0, 5.779], [6.099, 10.469, 8.002], [2.369, 7.853, 10.312], [6.217, 2.586, 6.126], [9.75, 4.507, 8.245], [10.5, 6.876, 10.84], [9.269, 3.171, 7.46], [0.504, 5.069, 7.377], [4.152, 6.164, 6.068], [0.719, 6.55, 5.215], [4.337, 9.468, 10.292], [3.755, 4.588, 6.298], [8.221, 7.753, 11.963], [2.544, 9.824, 8.373], [3.454, 4.271, 7.862], [10.57, 8.982, 12.509], [7.463, 6.754, 8.384], [3.811, 3.758, 13.075], [9.195, 2.186, 14.777], [3.888, 0.28, 6.378], [4.923, 3.544, 5.8], [3.316, 8.697, 9.291], [9.679, 10.195, 7.655], [10.651, 8.036, 16.749], [2.924, 3.033, 21.729], [0.198, 3.025, 21.924], [4.328, 8.274, 22.219], [2.956, 1.276, 23.68], [8.208, 1.277, 23.68], [0.671, 4.128, 17.446], [6.142, 10.542, 16.19], [0.192, 6.521, 21.928], [8.202, 4.776, 23.695], [4.263, 8.318, 20.241], [5.778, 9.904, 18.746], [6.695, 1.627, 19.531], [4.362, 4.857, 20.046], [9.575, 4.772, 22.219], [2.952, 4.773, 23.69], [0.518, 1.27, 23.739], [2.302, 7.227, 14.327], [2.916, 6.519, 21.732], [6.581, 7.35, 19.202], [8.166, 6.519, 21.734], [8.384, 6.366, 19.464], [8.175, 3.035, 21.734], [0.199, 10.02, 21.92], [9.62, 3.021, 17.913], [3.999, 1.256, 20.058], [1.666, 3.024, 23.312], [8.205, 8.272, 23.685], [8.331, 10.082, 17.868], [5.764, 8.279, 23.749], [3.484, 7.311, 16.144], [2.063, 0.74, 16.208], [9.163, 1.166, 20.028], [9.271, 4.681, 20.199], [4.328, 4.776, 22.219], [6.917, 3.027, 23.316], [5.445, 10.024, 21.927], [6.858, 2.368, 12.679], [5.16, 8.123, 15.431], [7.242, 4.728, 18.776], [9.175, 8.374, 19.797], [1.75, 3.808, 18.998], [8.225, 7.018, 17.101], [0.514, 8.273, 23.744], [5.499, 1.202, 17.753], [5.768, 1.276, 23.742], [9.58, 8.27, 22.216], [5.761, 4.776, 23.748], [7.576, 10.334, 19.774], [4.334, 1.278, 22.215], [2.953, 8.272, 23.686], [6.912, 6.525, 23.319], [5.449, 3.028, 21.926], [8.285, 3.031, 19.5], [5.442, 6.527, 21.933], [3.322, 9.86, 19.416], [2.923, 10.023, 21.731], [4.707, 6.696, 19.221], [10.303, 9.341, 18.25], [3.452, 10.998, 17.693], [1.665, 10.02, 23.311], [2.757, 9.345, 15.635], [8.175, 10.023, 21.732], [3.452, 3.16, 19.573], [0.511, 4.771, 23.745], [9.585, 1.272, 22.214], [6.915, 10.024, 23.313], [4.502, 3.08, 17.825], [6.802, 5.487, 12.09], [1.661, 6.52, 23.316], [3.802, 1.484, 15.207], [1.083, 5.703, 14.317], [3.452, 7.996, 18.015], [1.273, 0.588, 14.254], [4.691, 10.129, 14.762], [10.08, 6.552, 13.388], [7.076, 2.45, 17.162], [3.418, 3.537, 15.26], [1.627, 2.768, 16.3], [10.238, 5.477, 15.863], [5.002, 6.187, 17.268], [0.204, 10.895, 17.005], [6.546, 8.503, 17.13], [10.581, 2.006, 13.364], [6.115, 4.367, 17.069], [2.021, 5.655, 12.022], [10.194, 5.96, 18.286], [1.405, 9.67, 19.252], [1.717, 9.131, 13.708], [5.882, 4.07, 13.15], [1.488, 3.839, 13.664], [8.84, 1.451, 16.59]]}, "notes_on_the_results": {"known_limit": "Where our DFT code holds a lanthanide's 4f shell in the core, it uses pslibrary's PAW files with an added f projector. That projector was set by agreement with VASP, so a repeat in VASP isn't wholly independent. "}, "run_times": ["melt and quench of 2 cells with the learned potential PET-MAD, 64 runs (164 atoms): 1,989 to 6,169 s each on 4 vCPUs (AMD EPYC, Intel Xeon).", "r²SCAN relaxation in our DFT code, 128 runs (164 atoms): 141 to 1,187 s each on 16 vCPUs (AMD EPYC, Intel Xeon).", "HSE06 single point in our DFT code, 4 runs (164 atoms): 423 to 1,317 s each on 16 vCPUs (AMD EPYC, Intel Xeon)."]}